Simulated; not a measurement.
{"formula": "YScW2N6", "space_group": "C2/c", "property": "spin–orbit splittings at the band edges", "method": {"name": "r²SCAN with spin–orbit coupling", "program": "dft", "known_error": "In our tests on 11 semiconductors with no atom heavier than tellurium, r²SCAN's split-off energies were typically 5% under the measured ones (in Carrier and Wei, arXiv:cond-mat/0403409), while its gaps are usually too narrow, and its spin splittings have had only one test against measurement (Sakano et al., arXiv:1205.3005)."}, "notes": ["The bands, and so the gap, were made self-consistent with spin–orbit coupling, with no atom moved.", "The crystal has an inversion, which with time reversal keeps every level twofold, so no band's spins are split.", "Coordinates of k are in the reciprocal axes of the conventional cell.", "The remaining notes are on the crystal's structure and ground state.", "The gap in r²SCAN is typically 20 to 30% too narrow, by our tests."], "values": {"r²SCAN_gap_without_the_coupling_eV": 2.28, "r²SCAN_gap_with_the_coupling_eV": 2.26, "valence_top_at": "near k = (0, 0.37, 0)", "conduction_bottom_at": "near k = (0, 0.67, 0)", "valence_spin_splitting_meV": 0, "valence_spin_splitting_coefficient_α_eV_Å": 0, "conduction_spin_splitting_meV": 0, "conduction_spin_splitting_coefficient_α_eV_Å": 0}, "structure": {"cell": {"a": 11.277, "b": 9.448, "c": 6.204, "beta": 114.81}, "sites": [["Y", "4e", 0, 0.0959, 0.25], ["Sc", "4e", 0, 0.7289, 0.25], ["W", "8f", 0.2064, 0.4146, 0.187], ["N", "8f", 0.1131, 0.1084, 0.6708], ["N", "8f", 0.1223, 0.2504, 0.1483], ["N", "8f", 0.145, 0.462, 0.8657]], "relaxed_in": "r²SCAN", "starting_structure": "a calculated one from the Alexandria database"}, "ground_state": {"method": "r²SCAN", "program": "dft", "energy_above_hull_meV_per_atom": 35, "magnetic_order": "none"}, "notes_on_the_results": {"notes": ["Without the coupling, neither edge is a threefold level that lies clear of the other bands, so no split-off energy is given."]}, "run_times": {"this_property": ["r²SCAN+SOC single point with band energies (20 atoms, 32 k-points, with a search for the band edges over many further k-points): 22 s on 16 vCPUs (AMD EPYC)."]}}